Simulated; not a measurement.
{"subject": "Diffusion of In along the coincidence interface of Cu(111) with bcc Ta(110)", "series": ["Solutes and the host's own atoms diffusing along the coincidence interface of Cu(111) with bcc Ta(110), in which the moving element changes", "Diffusion of In along interfaces of Cu (fcc), in which the liner or cap changes"], "method": "Plane-wave PAW r²SCAN, at a cutoff of 450 eV, with no spin–orbit coupling, zero-point energy, tunnelling or entropy. The periodic cell has 138 sites and one defect, 8.8 Å from its images. Its size is fixed, as are the atoms at its second interface, 14.7 Å away through the Cu and 9.3 Å on the other side. The perfect crystal's cell has 108 sites, and meshes that are about as dense. A learned potential proposed the defect's forms and the hops between them, some of several atoms at once, from 4.5 Å into the Cu, where heights are negative, to 1.0 Å beyond the interface. The guest wasn't tried on the sites of the Ta or inside that, where it may lie lower. An optimiser of ours then relaxed on r²SCAN's forces the forms that might be lowest, and the forms and saddles of the lowest routes, aiming at 0.03 eV/Å, on 5 k-points and with a Gaussian smearing of 0.25 eV. Those runs had no spin. It passed by those of the host's hops that the potential, corrected by the case's DFT results, put about 0.3 eV or more under their route's top. For some lesser hop it found only a path that stays under the route's top, and no saddle. Hops in which atoms pass from site to site in a ring round the cell were left out. Each relaxed hop was traced from end to end, in steps that move no atom by more than about 1 Å, so a short one may have no points but its ends and its top. No frequencies were calculated. Each energy is a single point on 31 k-points, with a search for lower electronic states, extrapolated from a smearing of 0.15 eV. There the program solves a few k-points and interpolates to the rest, and the search's trials take a coarser mesh. The other methods are such single points on r²SCAN's deciding structures, on 31 k-points, scaled to their own volume of Cu: PBEsol (360 eV, lengths × 0.9964) and RPBE (360 eV, lengths × 1.0269). Lengths, charges and moments are r²SCAN's. A route is a chain of hops that carries In on without end, at least partly along the named direction, and its migration barrier is its highest point over that defect's lowest form. A guest and its vacancy or extra atom travel together, within about half the cell's width, so routes on which they part are left out. Each activation energy counts from the lowest state in its own cell, so where the interface binds the mover it can have a higher one than the crystal and still carry more. An activation energy adds the cost of forming that defect from the lowest state of In in the same cell, with the host's atoms taken from or given to the perfect crystal.", "known_errors": "In random cases without a gap, a second search, twice as hard and on another potential, changed the easiest direction's value by 0.03 eV on average (2% of the mean value), and by over 0.1 eV in 4 of 32, and the other direction's by 0.02 eV on average (1% of the mean value), and by over 0.1 eV in 3 of 32. In tests, mostly of metals' grain boundaries, a new search in a cell of about twice the area changed the easiest direction's value by 0.15 eV on average (8% of the mean value), and by over 0.1 eV in 7 of 12, and the other direction's by 0.13 eV on average (6% of the mean value), and by over 0.1 eV in 3 of 11. One ordered boundary or interface at 0 K isn't a real one, which is more disordered and has many routes.", "lab_check": "This sort missed its lab check, of activation energies along wires' interfaces. Differences between liners or caps were off by 0.39 eV, or 128% of their measured size. Real liners and caps are often amorphous, and ours are crystals.", "clean_interface": {"method": "r²SCAN", "surface_cells_of_wire_and_partner": [14, 10], "angle_between_their_shortest_lattice_vectors_deg": 10.2, "wire_strain_percent": 0, "partner_principal_strains_percent": [3.1, -2.7], "wire_thickness_A": 14.7, "partner_thickness_A": 9.2, "wire_atoms_in_a_full_layer": 14, "wire_atoms_added_at_the_interface": 0, "wires_outer_layers": [{"atoms": 14, "spacing_from_the_partners_first_layer_A": 2.31}], "pairs_across_the_interface": {"Cu-Ta": {"shortest_A": 2.53, "within_3.62_A": {"pairs_per_nm2": 58.1, "mean_A": 2.99}}}, "work_of_separation_J_m2": 3.49, "work_of_parting_one_layer_within_the_wire_J_m2": 3.08, "found_by": "learned potentials' searches over translations and the number of the wire's atoms, with the lowest forms relaxed in r²SCAN. The orientation and termination were chosen, and the interface was kept sharp."}, "doubts": ["Some of these results are doubtful; see the notes after them."], "in_the_perfect_crystal": [{"defect": "In on a site", "searched": {"PET-MAD": {"starts": 5, "forms": 1}, "r²SCAN": {"forms": 1}}, "forms": [{"form": "A", "In": {"neighbours_A": {"Cu": [2.61, 2.61, 2.61, 2.61, 2.61, 2.62, 2.62, 2.62, 2.62, 2.62, 2.62, 2.62]}, "next_atom_beyond_those_A": 3.58, "Voronoi_volume_A3": 12.6, "from_the_nearest_Cu_site_A": 0.0, "Bader_charge_e": 0.42}, "over_the_lowest_form_eV": {"r²SCAN": 0.0}}], "lowest_form_over_the_lowest_state_of_In_here_eV": {"r²SCAN": 0.0, "PBEsol": 0.0, "RPBE": 0.0}}, {"defect": "In in place of Cu, with one Cu vacancy", "searched": {"PET-MAD": {"starts": 20, "forms": 5, "paths": 9}, "r²SCAN": {"forms": 2, "paths": 2, "further_tops_looked_at": 1}}, "forms": [{"form": "A", "In": {"neighbours_A": {"Cu": [2.56, 2.56, 2.56, 2.56, 2.61, 2.61, 2.69, 2.69, 2.69, 2.69, 2.76]}, "next_atom_beyond_those_A": 3.38, "Voronoi_volume_A3": 14.1, "from_the_nearest_Cu_site_A": 0.22, "Bader_charge_e": 0.43}, "emptiest_Cu_site_before_it_was_emptied": {"neighbours_A": {"Cu": [2.53, 2.53, 2.53, 2.53, 2.53, 2.53, 2.53, 2.53, 2.53, 2.53, 2.53, 2.53]}, "next_atom_beyond_those_A": 3.58, "Voronoi_volume_A3": 11.4}, "nearest_atom_to_that_site_now_A": 2.31, "In_to_that_A": 2.31, "over_the_lowest_form_eV": {"r²SCAN": 0.0}}, {"form": "B", "In": {"neighbours_A": {"Cu": [2.61, 2.61, 2.61, 2.61, 2.61, 2.62, 2.62, 2.62, 2.62, 2.62, 2.62, 2.62]}, "next_atom_beyond_those_A": 3.56, "Voronoi_volume_A3": 12.7, "from_the_nearest_Cu_site_A": 0.02, "Bader_charge_e": 0.42}, "emptiest_Cu_site_before_it_was_emptied": {"neighbours_A": {"Cu": [2.53, 2.53, 2.53, 2.53, 2.53, 2.53, 2.53, 2.53, 2.53, 2.53, 2.53, 2.53]}, "next_atom_beyond_those_A": 3.58, "Voronoi_volume_A3": 11.4}, "nearest_atom_to_that_site_now_A": 2.43, "In_to_that_A": 4.36, "over_the_lowest_form_eV": {"r²SCAN": 0.29}}], "lowest_form_over_the_lowest_state_of_In_here_eV": {"r²SCAN": 0.86, "PBEsol": 0.96, "RPBE": 0.75}, "main_hops": [{"hop": 1, "between_forms": ["A", "A"], "atoms_that_move_A": [["In", 2.09]], "In_at_the_top": {"neighbours_A": {"Cu": [2.46, 2.46, 2.46, 2.46, 2.78, 2.79, 2.79, 2.79]}, "next_atom_beyond_those_A": 3.32, "Voronoi_volume_A3": 15.6, "Bader_charge_e": 0.5}, "top_over_its_two_ends_eV": {"r²SCAN": [0.43, 0.43]}, "top_over_the_lowest_form_eV": {"r²SCAN": 0.43}}, {"hop": 2, "between_forms": ["A", "B"], "atoms_that_move_A": [["Cu", 2.42]], "Cu_at_the_top": {"neighbours_A": {"Cu": [2.34, 2.34, 2.34, 2.35]}, "next_atom_beyond_those_A": 2.74, "Voronoi_volume_A3": 14.5, "Bader_charge_e": 0.07}, "top_over_its_two_ends_eV": {"r²SCAN": [0.83, 0.54]}, "top_over_the_lowest_form_eV": {"r²SCAN": 0.83}}], "lowest_route_in_any_direction": {"hops_in_a_repeat": 7, "repeat_A": 2.53, "highest_hop": 2, "migration_barrier_eV": {"r²SCAN": 0.83, "PBEsol": 0.84, "RPBE": 0.71}}}, {"defect": "In as an interstitial, or on a site beside an interstitial Cu atom", "not_calculated": "The learned potential put this defect's forms, and any routes that it found, over 1 eV above another's."}], "at_the_interface": [{"defect": "In on a site", "searched": {"PET-MAD": {"starts": 44, "forms": 28}, "r²SCAN": {"forms": 6}}, "forms": [{"form": "A", "In": {"height_A": -1.1, "neighbours_A": {"Cu": [2.58, 2.59, 2.59, 2.62, 2.65, 2.67, 2.73, 2.75, 2.81], "Ta": [2.8, 3.07, 3.18]}, "next_atom_beyond_those_A": 3.25, "Voronoi_volume_A3": 14.5, "from_the_nearest_Cu_site_A": 0.09, "Bader_charge_e": 0.11}, "over_the_lowest_form_eV": {"r²SCAN": 0.0}}, {"form": "B", "In": {"height_A": -1.09, "neighbours_A": {"Cu": [2.58, 2.59, 2.6, 2.63, 2.66, 2.69, 2.72, 2.72, 2.8], "Ta": [2.81, 3.05, 3.17]}, "next_atom_beyond_those_A": 3.25, "Voronoi_volume_A3": 14.4, "from_the_nearest_Cu_site_A": 0.1, "Bader_charge_e": 0.11}, "over_the_lowest_form_eV": {"r²SCAN": 0.0}}, {"form": "C", "In": {"height_A": -1.09, "neighbours_A": {"Cu": [2.58, 2.59, 2.59, 2.61, 2.63, 2.68, 2.68, 2.77, 2.83], "Ta": [2.83, 3.02, 3.06]}, "next_atom_beyond_those_A": 3.42, "Voronoi_volume_A3": 14.4, "from_the_nearest_Cu_site_A": 0.18, "Bader_charge_e": 0.1}, "over_the_lowest_form_eV": {"r²SCAN": 0.05}}], "lowest_form_over_the_lowest_state_of_In_here_eV": {"r²SCAN": 0.0, "PBEsol": 0.0, "RPBE": 0.0}}, {"defect": "In in place of Cu, with one Cu vacancy", "searched": {"PET-MAD": {"starts": 292, "forms": 274, "paths": 734}, "r²SCAN": {"forms": 51, "paths": 33, "further_tops_looked_at": 7}}, "forms": [{"form": "A", "In": {"height_A": -1.16, "neighbours_A": {"Cu": [2.54, 2.57, 2.58, 2.59, 2.74, 2.84, 2.88, 2.97, 3.1], "Ta": [2.85, 2.99, 3.05]}, "next_atom_beyond_those_A": 3.49, "Voronoi_volume_A3": 16.0, "from_the_nearest_Cu_site_A": 0.34, "Bader_charge_e": 0.08}, "emptiest_Cu_site_before_it_was_emptied": {"height_A": -1.41, "neighbours_A": {"Cu": [2.41, 2.42, 2.43, 2.45, 2.46, 2.49, 2.5, 2.53, 2.62], "Ta": [2.53]}, "next_atom_beyond_those_A": 3.44, "Voronoi_volume_A3": 11.8}, "nearest_atom_to_that_site_now_A": 2.09, "In_to_that_A": 2.09, "over_the_lowest_form_eV": {"r²SCAN": 0.0}}, {"form": "B", "In": {"height_A": -1.18, "neighbours_A": {"Cu": [2.51, 2.55, 2.59, 2.72, 2.75, 2.76, 2.83, 2.97], "Ta": [2.82, 3.04, 3.05]}, "next_atom_beyond_those_A": 3.28, "Voronoi_volume_A3": 16.1, "from_the_nearest_Cu_site_A": 0.22, "Bader_charge_e": 0.1}, "emptiest_Cu_site_before_it_was_emptied": {"height_A": -1.41, "neighbours_A": {"Cu": [2.42, 2.44, 2.44, 2.45, 2.47, 2.48, 2.49, 2.5, 2.63], "Ta": [2.54]}, "next_atom_beyond_those_A": 3.35, "Voronoi_volume_A3": 11.9}, "nearest_atom_to_that_site_now_A": 2.14, "In_to_that_A": 2.25, "over_the_lowest_form_eV": {"r²SCAN": 0.05}}, {"form": "C", "In": {"height_A": -1.11, "neighbours_A": {"Cu": [2.55, 2.59, 2.6, 2.61, 2.62, 2.71, 2.73, 2.82], "Ta": [2.8, 3.03, 3.15]}, "next_atom_beyond_those_A": 3.23, "Voronoi_volume_A3": 15.1, "from_the_nearest_Cu_site_A": 0.13, "Bader_charge_e": 0.07}, "emptiest_Cu_site_before_it_was_emptied": {"height_A": -1.41, "neighbours_A": {"Cu": [2.41, 2.42, 2.43, 2.45, 2.46, 2.49, 2.5, 2.53, 2.62], "Ta": [2.53]}, "next_atom_beyond_those_A": 3.44, "Voronoi_volume_A3": 11.8}, "nearest_atom_to_that_site_now_A": 2.28, "In_to_that_A": 2.65, "over_the_lowest_form_eV": {"r²SCAN": 0.08}}, {"form": "D", "In": {"height_A": -1.21, "neighbours_A": {"Cu": [2.55, 2.57, 2.58, 2.59, 2.64, 2.67, 2.67, 2.88], "Ta": [2.91, 3.05, 3.09]}, "next_atom_beyond_those_A": 3.32, "Voronoi_volume_A3": 15.3, "from_the_nearest_Cu_site_A": 0.23, "Bader_charge_e": 0.14}, "emptiest_Cu_site_before_it_was_emptied": {"height_A": -3.2, "neighbours_A": {"Cu": [2.51, 2.52, 2.53, 2.53, 2.53, 2.54, 2.54, 2.54, 2.55, 2.55, 2.56, 2.6]}, "next_atom_beyond_those_A": 3.49, "Voronoi_volume_A3": 11.6}, "nearest_atom_to_that_site_now_A": 2.33, "In_to_that_A": 2.46, "over_the_lowest_form_eV": {"r²SCAN": 0.72}}, {"form": "E", "In": {"height_A": -3.17, "neighbours_A": {"Cu": [2.56, 2.57, 2.58, 2.59, 2.65, 2.65, 2.69, 2.7, 2.72, 2.73, 2.74]}, "next_atom_beyond_those_A": 3.43, "Voronoi_volume_A3": 14.5, "from_the_nearest_Cu_site_A": 0.23, "Bader_charge_e": 0.41}, "emptiest_Cu_site_before_it_was_emptied": {"height_A": -3.17, "neighbours_A": {"Cu": [2.51, 2.52, 2.52, 2.53, 2.53, 2.53, 2.53, 2.55, 2.56, 2.57, 2.58, 2.59]}, "next_atom_beyond_those_A": 3.51, "Voronoi_volume_A3": 11.6}, "nearest_atom_to_that_site_now_A": 2.31, "In_to_that_A": 2.31, "over_the_lowest_form_eV": {"r²SCAN": 0.73}}, {"form": "F", "In": {"height_A": -2.88, "neighbours_A": {"Cu": [2.56, 2.57, 2.59, 2.61, 2.62, 2.65, 2.69, 2.7, 2.76, 2.83, 2.88, 3.07, 3.13]}, "next_atom_beyond_those_A": 3.51, "Voronoi_volume_A3": 14.3, "from_the_nearest_Cu_site_A": 0.41, "Bader_charge_e": 0.44}, "emptiest_Cu_site_before_it_was_emptied": {"height_A": -1.03, "neighbours_A": {"Cu": [2.47, 2.47, 2.5, 2.52, 2.55, 2.6, 2.61, 2.71, 2.83], "Ta": [2.68, 2.82, 3.03]}, "next_atom_beyond_those_A": 3.51, "Voronoi_volume_A3": 13.0}, "nearest_atom_to_that_site_now_A": 1.86, "In_to_that_A": 2.28, "over_the_lowest_form_eV": {"r²SCAN": 0.77}}, {"form": "G", "In": {"height_A": -3.15, "neighbours_A": {"Cu": [2.6, 2.6, 2.61, 2.61, 2.62, 2.63, 2.64, 2.64, 2.66, 2.68, 2.69, 2.76]}, "next_atom_beyond_those_A": 3.46, "Voronoi_volume_A3": 13.1, "from_the_nearest_Cu_site_A": 0.23, "Bader_charge_e": 0.4}, "emptiest_Cu_site_before_it_was_emptied": {"height_A": -3.19, "neighbours_A": {"Cu": [2.5, 2.51, 2.52, 2.52, 2.53, 2.53, 2.53, 2.54, 2.55, 2.56, 2.6, 2.65]}, "next_atom_beyond_those_A": 3.47, "Voronoi_volume_A3": 11.6}, "nearest_atom_to_that_site_now_A": 1.85, "In_to_that_A": 5.11, "host_atoms_well_off_their_sites": 1, "over_the_lowest_form_eV": {"r²SCAN": 0.95}}], "main_hops": [{"hop": 1, "between_forms": ["D", "F"], "atoms_that_move_A": [["In", 2.17], ["Cu", 0.87]], "In_at_the_top": {"height_A": -2.0, "neighbours_A": {"Cu": [2.46, 2.5, 2.53, 2.57, 2.62, 2.67, 2.82, 2.86]}, "next_atom_beyond_those_A": 3.15, "Voronoi_volume_A3": 16.0, "Bader_charge_e": 0.42}, "top_over_its_two_ends_eV": {"r²SCAN": [0.39, 0.34]}, "top_over_the_lowest_form_eV": {"r²SCAN": 1.11}}, {"hop": 2, "between_forms": ["one that isn't listed", "one that isn't listed"], "atoms_that_move_A": [["Cu", 2.13]], "Cu_at_the_top": {"height_A": -1.07, "neighbours_A": {"Cu": [2.36, 2.39, 2.45, 2.72, 2.82, 2.91], "Ta": [2.65, 2.73]}, "next_atom_beyond_those_A": 2.99, "Voronoi_volume_A3": 15.5, "Bader_charge_e": -0.2}, "top_over_the_lowest_form_eV": {"r²SCAN": 1.2}}, {"hop": 3, "between_forms": ["one that isn't listed", "one that isn't listed"], "atoms_that_move_A": [["Cu", 2.49]], "Cu_at_the_top": {"height_A": -3.33, "neighbours_A": {"Cu": [2.3, 2.33, 2.38, 2.45, 2.56, 2.57, 2.66], "In": [2.72]}, "next_atom_beyond_those_A": 3.2, "Voronoi_volume_A3": 14.1, "Bader_charge_e": 0.02}, "top_over_the_lowest_form_eV": {"r²SCAN": 1.26}}, {"hop": 4, "between_forms": ["E", "G"], "atoms_that_move_A": [["Cu", 2.35]], "Cu_at_the_top": {"height_A": -3.24, "neighbours_A": {"Cu": [2.32, 2.37, 2.39, 2.44, 2.48, 2.6, 2.65, 2.68]}, "next_atom_beyond_those_A": 3.16, "Voronoi_volume_A3": 14.0, "Bader_charge_e": 0.04}, "top_over_its_two_ends_eV": {"r²SCAN": [0.55, 0.33]}, "top_over_the_lowest_form_eV": {"r²SCAN": 1.28}}], "lowest_route_along_[-101]": {"hops_in_a_repeat": 39, "repeat_A": {"[-101]": 5.06, "[1-21]": 13.14}, "highest_hop": 4, "migration_barrier_eV": {"r²SCAN": 1.28, "PBEsol": 1.31, "RPBE": 1.05}}, "lowest_route_along_[1-21]": {"hops_in_a_repeat": 39, "repeat_A": {"[-101]": 5.06, "[1-21]": 13.14}, "highest_hop": 4, "migration_barrier_eV": {"r²SCAN": 1.28, "PBEsol": 1.31, "RPBE": 1.05}}}, {"defect": "In as an interstitial, or on a site beside an interstitial Cu atom", "not_calculated": "The learned potential put this defect's forms, and any routes that it found, over 1 eV above another's."}], "result": {"in the perfect crystal": {"carried_in_r²SCAN_by": "In in place of Cu, with one Cu vacancy", "activation_energy_eV": {"r²SCAN": 1.69, "PBEsol": 1.79, "RPBE": 1.46}}, "along [-101]": {"carried_in_r²SCAN_by": "In in place of Cu, with one Cu vacancy", "activation_energy_eV": {"r²SCAN": 1.58, "PBEsol": 1.67, "RPBE": 1.4}}, "along [1-21]": {"carried_in_r²SCAN_by": "In in place of Cu, with one Cu vacancy", "activation_energy_eV": {"r²SCAN": 1.58, "PBEsol": 1.67, "RPBE": 1.4}}, "segregation_energy_eV_negative_if_bound": {"r²SCAN": -0.31, "PBEsol": -0.28, "RPBE": -0.34}, "easiest_top_over_the_lowest_state_in_the_perfect_crystal_eV": {"r²SCAN": 1.27, "PBEsol": 1.4, "RPBE": 1.06}, "easiest_direction_less_the_perfect_crystal_eV": {"r²SCAN": -0.12, "PBEsol": -0.12, "RPBE": -0.07}, "agreement": "The methods agree on the sign. In r²SCAN, PBEsol and RPBE the activation energy is lower along the interface. They span 0.05 eV, or 42% of the largest.", "with_the_segregation_energy_counted": {"about": "That difference plus the segregation energy is the change in the activation energy of the flux of In, while it's dilute and in equilibrium with the perfect crystal. A strongly bound one soon fills its sites, and then gains less.", "easiest_direction_less_the_perfect_crystal_eV": {"r²SCAN": -0.42, "PBEsol": -0.4, "RPBE": -0.41}, "agreement": "The methods agree on the sign. In r²SCAN, PBEsol and RPBE that flux has a lower activation energy along the interface. They span 0.02 eV, or 5% of the largest."}, "log10_rates": {"about": "The common logarithm of (kT/h) exp(−E/kT), per second, with that activation energy as E. The prefactor is assumed, and entropies and correlation are left out, so it may be off by a few powers of ten.", "at_100_C": {"easiest direction": {"r²SCAN": -8.4, "PBEsol": -9.7, "RPBE": -6.0, "spread": 3.7}, "perfect crystal": {"r²SCAN": -9.9, "PBEsol": -11.3, "RPBE": -6.8, "spread": 4.5}}, "at_400_C": {"easiest direction": {"r²SCAN": 1.3, "PBEsol": 0.6, "RPBE": 2.7, "spread": 2.1}, "perfect crystal": {"r²SCAN": 0.5, "PBEsol": -0.3, "RPBE": 2.2, "spread": 2.5}}}}, "structures": {"of": "In in place of Cu, with one Cu vacancy, at the interface, relaxed in r²SCAN", "cell_A": [[7.5846, 4.379, 0.0], [-2.5282, 8.7579, 0.0], [0.9129, 1.7468, 23.9855]], "interface_at_z_A": 11.99, "symbols": "Ta Ta Ta Ta Ta Ta Ta Ta Ta Ta Cu Cu Cu Cu Cu Cu Cu Cu Cu Cu Cu Cu Cu Cu Ta Ta Ta Ta Ta Ta Ta Ta Ta Ta Ta Ta Ta Ta Ta Ta Ta Ta Ta Ta Ta Ta Ta Ta Ta Ta Ta Ta Ta Ta Cu Cu Cu Cu Cu Cu Cu Cu Cu Cu Cu Cu Cu Cu Cu Cu Cu Cu Cu Cu Cu Cu Cu Cu Cu Cu Cu Cu Cu Cu Cu Cu Cu Cu Cu Cu Cu Cu Cu Cu Cu Cu Cu Cu Cu Cu Cu Cu Cu Cu Cu Cu Cu Cu Cu Cu Cu Cu Cu Cu Cu Cu Cu Cu Cu Cu Cu Cu Cu Cu Cu Cu Cu Cu Cu Cu Cu Cu Cu Cu Cu Cu In", "lowest_form_A": [[3.62, 4.77, 20.0], [0.04, 10.9, 20.0], [2.33, 9.19, 20.1], [1.36, 6.51, 20.11], [0.34, 3.87, 20.05], [6.9, 5.65, 20.02], [3.34, 11.82, 20.03], [-0.98, 8.27, 20.04], [5.62, 10.02, 20.08], [4.63, 7.39, 20.05], [4.9, 8.84, 22.41], [6.29, 11.15, 22.4], [5.03, 13.2, 22.3], [6.22, 6.82, 22.32], [1.11, 6.77, 22.62], [0.08, 9.01, 22.3], [1.11, 2.26, 22.24], [7.39, 9.02, 22.46], [2.48, 8.84, 22.6], [1.38, 11.19, 22.22], [2.27, 4.45, 22.22], [3.82, 10.99, 22.42], [5.09, 4.63, 22.24], [3.55, 6.62, 22.31], [6.2, 7.84, 13.15], [5.22, 5.19, 13.07], [5.05, 12.22, 13.18], [3.97, 9.58, 13.21], [2.97, 6.93, 13.19], [1.89, 4.35, 13.16], [0.96, 1.72, 13.09], [1.57, 11.3, 12.98], [0.7, 8.64, 13.16], [-0.36, 6.05, 13.18], [0.29, 3.89, 15.44], [6.88, 5.64, 15.39], [-0.95, 8.26, 15.45], [5.6, 10.02, 15.48], [4.6, 7.38, 15.46], [3.59, 4.75, 15.4], [0.06, 10.89, 15.38], [3.31, 11.77, 15.39], [2.33, 9.14, 15.46], [1.32, 6.51, 15.48], [1.96, 4.33, 17.73], [0.95, 1.7, 17.71], [0.69, 8.71, 17.77], [-0.32, 6.07, 17.8], [6.25, 7.83, 17.76], [5.24, 5.2, 17.72], [1.69, 11.34, 17.71], [4.99, 12.22, 17.75], [3.97, 9.6, 17.79], [2.96, 6.96, 17.79], [5.34, 6.43, 0.51], [-1.0, 4.25, 0.6], [5.38, 10.85, 0.45], [6.62, 4.25, 0.39], [1.55, 4.22, 0.51], [0.28, 6.47, 0.61], [-0.94, 8.68, 0.37], [0.28, 2.06, 0.42], [2.83, 6.4, 0.56], [1.56, 8.66, 0.51], [2.84, 2.1, 0.34], [4.1, 8.61, 0.51], [2.83, 10.82, 0.42], [4.09, 4.26, 0.4], [6.66, 5.72, 2.5], [0.32, 3.52, 2.57], [-0.97, 5.72, 2.61], [5.39, 12.31, 2.48], [2.87, 3.54, 2.5], [1.56, 5.72, 2.6], [0.31, 7.94, 2.58], [1.61, 1.37, 2.47], [4.11, 5.7, 2.55], [2.83, 7.9, 2.57], [1.59, 10.12, 2.52], [5.35, 7.89, 2.59], [4.11, 10.1, 2.52], [5.39, 3.54, 2.48], [1.58, 7.2, 4.65], [2.86, 9.37, 4.61], [4.15, 2.82, 4.57], [2.86, 5.0, 4.6], [5.37, 9.36, 4.64], [4.14, 11.56, 4.56], [5.41, 5.0, 4.56], [4.11, 7.17, 4.63], [-0.94, 7.19, 4.63], [0.37, 0.63, 4.54], [6.66, 7.18, 4.6], [0.35, 9.4, 4.62], [1.63, 2.82, 4.58], [0.32, 5.0, 4.65], [2.84, 6.47, 6.69], [4.13, 8.61, 6.71], [2.9, 10.82, 6.64], [4.14, 4.3, 6.6], [6.67, 8.64, 6.71], [5.41, 10.82, 6.68], [6.71, 4.27, 6.57], [5.41, 6.46, 6.64], [0.34, 6.47, 6.74], [-0.9, 8.65, 6.68], [0.39, 2.1, 6.6], [1.62, 8.66, 6.74], [2.92, 2.1, 6.69], [1.62, 4.29, 6.68], [4.13, 5.79, 8.67], [5.46, 7.92, 8.8], [4.16, 10.03, 8.73], [2.88, 12.35, 8.54], [0.42, 3.54, 8.72], [-0.88, 5.73, 8.82], [5.4, 12.27, 8.71], [6.74, 5.75, 8.58], [1.64, 5.72, 8.82], [0.37, 7.93, 8.81], [1.64, 1.38, 8.71], [2.87, 7.89, 8.87], [1.66, 10.15, 8.83], [2.94, 3.58, 8.75], [5.47, 5.12, 10.52], [6.86, 7.11, 10.76], [5.49, 9.44, 10.96], [1.83, 2.88, 10.82], [0.39, 4.86, 10.88], [-0.98, 7.26, 10.88], [5.36, 13.71, 10.77], [3.09, 5.04, 10.92], [1.46, 7.0, 10.98], [0.24, 9.47, 10.79], [4.34, 7.26, 10.97], [2.61, 9.09, 11.04], [3.64, 11.45, 10.83]], "top_of_the_easiest_route_A": [[3.62, 4.77, 20.0], [0.04, 10.9, 20.0], [2.33, 9.19, 20.1], [1.36, 6.51, 20.11], [0.34, 3.87, 20.05], [6.9, 5.65, 20.02], [3.34, 11.82, 20.03], [-0.98, 8.27, 20.04], [5.62, 10.02, 20.08], [4.63, 7.39, 20.05], [4.9, 8.84, 22.41], [6.29, 11.15, 22.4], [5.03, 13.2, 22.3], [6.22, 6.82, 22.32], [1.11, 6.77, 22.62], [0.08, 9.01, 22.3], [1.11, 2.26, 22.24], [7.39, 9.02, 22.46], [2.48, 8.84, 22.6], [1.38, 11.19, 22.22], [2.27, 4.45, 22.22], [3.82, 10.99, 22.42], [5.09, 4.63, 22.24], [3.55, 6.62, 22.31], [6.32, 7.79, 13.01], [5.31, 5.13, 13.1], [5.02, 12.14, 13.26], [4.0, 9.5, 13.22], [3.01, 6.89, 13.15], [2.0, 4.28, 13.1], [1.02, 1.63, 13.17], [1.76, 11.24, 13.17], [0.74, 8.63, 13.22], [-0.28, 6.03, 13.14], [0.34, 3.86, 15.39], [6.92, 5.61, 15.42], [-0.92, 8.22, 15.49], [5.66, 9.96, 15.47], [4.66, 7.34, 15.42], [3.63, 4.72, 15.4], [0.09, 10.85, 15.43], [3.38, 11.73, 15.47], [2.38, 9.09, 15.5], [1.36, 6.47, 15.46], [1.97, 4.32, 17.73], [0.96, 1.69, 17.73], [0.72, 8.68, 17.79], [-0.3, 6.05, 17.79], [6.27, 7.82, 17.74], [5.25, 5.2, 17.72], [1.71, 11.32, 17.74], [5.01, 12.2, 17.77], [4.0, 9.57, 17.8], [2.98, 6.95, 17.77], [5.3, 6.46, 0.5], [-1.04, 4.27, 0.58], [5.34, 10.87, 0.45], [6.58, 4.26, 0.39], [1.52, 4.24, 0.5], [0.23, 6.49, 0.58], [-0.98, 8.7, 0.37], [0.24, 2.07, 0.41], [2.8, 6.42, 0.55], [1.52, 8.68, 0.5], [2.8, 2.12, 0.33], [4.07, 8.64, 0.52], [2.8, 10.84, 0.42], [4.06, 4.28, 0.4], [6.59, 5.75, 2.49], [0.26, 3.55, 2.53], [-1.05, 5.76, 2.58], [5.31, 12.34, 2.49], [2.81, 3.57, 2.5], [1.51, 5.75, 2.55], [0.22, 7.97, 2.55], [1.54, 1.39, 2.46], [4.06, 5.76, 2.55], [2.76, 7.96, 2.56], [1.52, 10.16, 2.52], [5.29, 7.95, 2.58], [4.03, 10.15, 2.55], [5.32, 3.57, 2.5], [1.48, 7.25, 4.58], [2.76, 9.43, 4.65], [4.05, 2.87, 4.6], [2.78, 5.06, 4.57], [5.26, 9.44, 4.65], [4.04, 11.62, 4.63], [5.31, 5.05, 4.58], [4.02, 7.27, 4.61], [-1.06, 7.23, 4.61], [0.25, 0.67, 4.54], [6.57, 7.23, 4.55], [0.24, 9.44, 4.59], [1.53, 2.85, 4.55], [0.24, 5.04, 4.55], [2.74, 6.58, 6.61], [4.05, 8.74, 6.84], [2.74, 10.91, 6.73], [4.02, 4.38, 6.63], [6.57, 8.69, 6.56], [5.27, 10.89, 6.84], [6.54, 4.33, 6.66], [5.29, 6.57, 6.6], [0.2, 6.48, 6.6], [-1.09, 8.72, 6.63], [0.24, 2.14, 6.58], [1.48, 8.73, 6.69], [2.75, 2.15, 6.66], [1.52, 4.35, 6.56], [4.0, 6.01, 8.61], [5.81, 9.22, 8.76], [3.76, 10.3, 8.97], [2.63, 12.49, 8.72], [0.27, 3.66, 8.55], [5.05, 12.39, 8.94], [6.5, 5.88, 8.6], [1.54, 5.8, 8.64], [1.36, 1.47, 8.76], [2.71, 8.07, 8.85], [1.36, 10.27, 8.8], [2.7, 3.68, 8.66], [5.13, 5.34, 10.59], [6.41, 7.48, 10.42], [5.33, 9.88, 11.06], [3.66, 11.79, 11.05], [1.26, 3.11, 10.79], [0.13, 5.23, 10.6], [-1.1, 7.69, 11.14], [4.97, 14.02, 10.93], [2.74, 5.35, 10.76], [1.41, 7.31, 10.99], [0.04, 9.84, 10.94], [4.09, 7.64, 10.87], [2.49, 9.55, 11.02], [1.25, 11.96, 10.77], [0.03, 7.86, 8.84]]}, "notes_on_the_results": {"doubts": ["For In in place of Cu, with one Cu vacancy, at the interface: in this narrow cell it can travel through its periodic image, by a closed row of displaced atoms or by leaving a part of itself behind, which is no lone defect's route. Such forms, and the hops whose proposed paths do so, were set aside. "]}, "run_times": ["search for forms and paths on the learned potential PET-MAD, 22 runs (107 to 138 atoms): 2 to 5,518 s each on 8 vCPUs (AMD EPYC, Intel Xeon).", "search for forms and paths on the learned potential PET-MAD, 3 runs (137 to 139 atoms): 2,118 to 8,299 s each on 16 vCPUs (AMD EPYC, Intel Xeon).", "force constants on the learned potential PET-MAD, from which DFT's optimiser starts, 22 runs (137 to 138 atoms): 38 to 410 s each on 8 vCPUs (AMD EPYC, Intel Xeon).", "r²SCAN relaxations of forms, paths and saddles in the DFT code, 25 runs (137 to 138 atoms): 23 to 439 s each on one H100.", "r²SCAN single point, with a search for lower electronic states, in the DFT code, 15 runs (107 to 138 atoms): 34 to 75 s each on one H100.", "PBEsol stresses of the perfect crystal, for its lattice, in the DFT code (1 atoms): 4 s on 16 vCPUs (AMD EPYC).", "PBEsol single point, with a search for lower electronic states, in the DFT code, 6 runs (137 to 138 atoms): 27 to 37 s each on one H100.", "RPBE stresses of the perfect crystal, for its lattice, in the DFT code (1 atoms): 5 s on 16 vCPUs (AMD EPYC).", "RPBE single point, with a search for lower electronic states, in the DFT code, 6 runs (137 to 138 atoms): 29 to 39 s each on one H100.", "r²SCAN single point, with a search for lower electronic states, in the DFT code, 5 runs (107 to 138 atoms): 30 to 64 s each on one H200.", "PBEsol single point, with a search for lower electronic states, in the DFT code (138 atoms): 25 s on one H200.", "RPBE single point, with a search for lower electronic states, in the DFT code (138 atoms): 27 s on one H200.", "r²SCAN relaxations of forms, paths and saddles in the DFT code, 5 runs (107 to 108 atoms): 109 to 259 s each on 8 vCPUs (AMD EPYC).", "PBEsol single point, with a search for lower electronic states, in the DFT code, 4 runs (107 to 108 atoms): 311 to 441 s each on 8 vCPUs (AMD EPYC).", "RPBE single point, with a search for lower electronic states, in the DFT code, 4 runs (107 to 108 atoms): 323 to 346 s each on 8 vCPUs (AMD EPYC).", "r²SCAN single point, with a search for lower electronic states, in the DFT code (108 atoms): 371 s on 16 vCPUs (AMD EPYC)."]}